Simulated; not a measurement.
{"formula": "BiGaIr2S6", "space_group": "P2_1/m", "property": "point defect", "of": {"defect": "Ir on Bi's site"}, "method": {"name": "r²SCAN supercell at one k-point, searched from several starting structures in PBEsol, corrected for its size, and set against HSE06's band edges", "program": "VASP 6.6.1, with our DFT code for the band edges and the permittivity, and pydefect 0.10.1 for the correction"}, "notes": ["Charges from +2 to −2 were calculated, in a supercell of 60 atoms whose images lie 10.6 Å apart. There, at one mean-value k-point, away from Γ, VASP relaxed 16 defect structures with PBEsol, and then, with r²SCAN, the best at each charge that the defect held. A relaxation stops, often at its first step in the second functional, once it is predicted to gain under 4 meV more in the first or 8 meV in the second, and that gain is counted. One that runs out of steps may have up to 50 meV left. The size correction (after Kumagai and Oba) uses a static permittivity of 13 to 26 by axis.", "Where Ir has a partly filled d or f shell, its levels are less sure, since r²SCAN misplaces such a shell.", "An electron that might trap itself beside it wasn't sought. Only the nearest neighbours are listed, so longer bonds may be left out."], "caution": "Some of these results are doubtful; see the notes after them.", "structure": {"cell": {"a": 10.56, "b": 3.683, "c": 11.565, "beta": 116.24}, "sites": [["Bi", "2e", 0.0995, 0.25, 0.372], ["Ga", "2e", 0.6623, 0.25, 0.9211], ["Ir", "2e", 0.2516, 0.25, 0.7526], ["Ir", "2e", 0.4572, 0.25, 0.3532], ["S", "2e", 0.0499, 0.25, 0.7963], ["S", "2e", 0.2537, 0.25, 0.1446], ["S", "2e", 0.4587, 0.25, 0.7228], ["S", "2e", 0.6322, 0.25, 0.5699], ["S", "2e", 0.6399, 0.25, 0.107], ["S", "2e", 0.8554, 0.25, 0.3917]], "relaxed_in": "r²SCAN", "starting_structure": "a calculated one from the Open Quantum Materials Database"}, "values": {"host_band_gap_eV": 1.65, "stable_charges": [0, -2], "further_charges_may_be_stable": true, "transition_levels": [{"charges": "0/-2", "above_valence_band_eV": 1.26, "below_conduction_band_eV": 0.39}], "formation_energy_with_fermi_level_at_valence_band_top_eV": {"0": 1.61, "-2": 4.12}, "formation_energy_with_fermi_level_in_mid_gap_eV": 1.61, "growth_for_these_energies": {"favours_the_defect": "most", "chemical_potentials_from_elements_at_0_K_eV": {"Ir": -0.17, "Bi": -0.2}, "in_equilibrium_with": ["the phases into which the crystal would decompose, in its place", "solid BiGa₂S₄ from the Materials Project", "solid BiIr₄S₈ (structure by analogy)", "solid Ga₂S₃ from the Materials Project", "solid Ga₃IrS₃ from our own calculations"]}, "opposite_growth": {"chemical_potentials_from_elements_at_0_K_eV": {"Ir": -1.03, "Bi": -0.67}, "in_equilibrium_with": ["the phases into which the crystal would decompose, in its place", "solid BiIr₄S₈ (structure by analogy)", "solid Bi₂S₃ from the Materials Project", "solid IrS₂ from the Materials Project"], "adds_to_formation_energy_eV": 0.39}}, "ground_state": {"method": "r²SCAN", "program": "our DFT code", "energy_above_hull_meV_per_atom": 28, "magnetic_order": "none"}, "notes_on_the_results": {"notes": ["Aligned by the mean electrostatic potential, HSE06's valence-band top lies 0.45 eV below r²SCAN's, and its conduction-band bottom 0.24 eV above r²SCAN's, whose gap is 0.96 eV with the supercell's settings. These values leave out spin–orbit coupling, which narrows the ground state's gap by 0.07 eV. Unless it is said below, a deep level stays put while those edges move, so its depth changes by that edge's shift.", "The level (0/−2) is where those two charges cross, but the charge −1 may be stable between them, since its hole might trap itself in so polar a crystal, and no distortion that would trap it was calculated. The charge of 0 may not be stable at all, since the state at a charge of −1 may lie lower.", "At a charge of 0, it has 5 S at 2.25 to 2.59 Å, where Bi had 7 S at 2.64 to 3.19 Å (of which 2 S are now 3.54 to 3.57 Å away), and lies 0.7 Å off the site. At a charge of −2, it has 4 S at 2.29 to 2.64 Å, where Bi had 7 S at 2.64 to 3.19 Å (of which 3 S are now 3.36 to 3.83 Å away), and lies 0.9 Å off the site, and 2 S atoms have moved 0.9 Å off their sites.", "These energies put the crystal 28 meV per atom above its competing phases of other formulas, which is within the functional's error, so it is taken as level with them, which narrows the chemical potentials' range or fixes them.", "These further numbers aren't settled. With a calculated band mass of 0.84 free-electron masses, a hydrogen-like model would bind the hole at a charge of −1 by roughly 0.16 eV.", "The remaining notes are on the crystal's structure and ground state.", "Spin–orbit coupling narrows the gap in r²SCAN little, if at all. In our tests on such compounds of Pb, Bi or Po, that gap was typically 20 to 30% narrower than HSE06's, which may itself be too wide."], "on_the_method": {"known_error": "This sort of defect wasn't checked systematically, but donors' levels deeper than 0.1 eV were 0.4 eV from measured ones on average, and anion vacancies' 0.6 eV; formation energies were 0.5 eV off for Schottky and Frenkel pairs, nearly all in halides, and a like calculation of neutral oxygen vacancies was 0.8 eV off."}}, "run_times": {"this_property": ["Our DFT code, r²SCAN single point (20 atoms, 24 k-points): 22 s on 4 vCPUs (AMD EPYC).", "Our DFT code, r²SCAN single point (20 atoms, 100 k-points): 16 s on 16 vCPUs (AMD EPYC).", "Our DFT code, HSE06 single point with band energies (20 atoms, 48 k-points, bands at 4 k-points): 3.1 min on 32 vCPUs (AMD EPYC).", "Our DFT code, r²SCAN single point with band energies (20 atoms, 70 k-points, bands at 4 k-points): 10 s on 16 vCPUs (AMD EPYC).", "Our DFT code, r²SCAN DFPT Γ-point phonons, permittivity and Born charges with their ground state (20 atoms, 70 k-points, further k-points of its own for the field's response): 3.5 min on 16 vCPUs (AMD EPYC).", "pydefect, finite-size charge corrections, 14 runs: 2 to 3 s each on 4 vCPUs (AMD EPYC), summing to 39 s.", "Its runs, timed or not, include those on the perfect crystal, and any on an element, but not those behind its hull of competing phases."]}}